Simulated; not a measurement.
{"formula": "Y6CuSb2", "space_group": "P-62m", "property": "magnetic moments under pressure", "method": {"name": "r²SCAN+rVV10, from cells of slightly less and more volume with the shape and atoms relaxed, at 0 K", "program": "dft", "known_error": "In our tests of r²SCAN on three strongly magnetic metals, the net moment's fall with pressure was within 12% of the measured one in two of them, but three times too small in YFe₂, and in 29 crystals whose d ln m/d ln V was 1 or more, another meta-GGA found no magnetic order in half, and typically differed by a factor of two in the rest."}, "notes": ["The values leave out spin–orbit coupling.", "The remaining notes are on the crystal's structure and ground state.", "r²SCAN+rVV10 can give a metal moments that are too large, or that the real one lacks, and can choose the wrong order."], "values": {"log_moment_slope_with_log_volume": 0.59, "hydrostatic_bulk_modulus_GPa": 63.9}, "structure": {"cell": {"a": 8.262, "c": 4.138}, "sites": [["Y", "3f", 0.4084, 0, 0], ["Y", "3g", 0.7591, 0, 0.5], ["Cu", "1a", 0, 0, 0], ["Sb", "2d", "1/3", "2/3", 0.5]], "relaxed_in": "r²SCAN+rVV10", "starting_structure": "a calculated one from the Alexandria database"}, "ground_state": {"method": "r²SCAN+rVV10", "program": "dft", "energy_above_hull_meV_per_atom": 0, "magnetic_order": "ferromagnetic"}, "notes_on_the_results": {"notes": ["With 2% less and more volume (steps of 0.02 in ln V), and the shape and atoms relaxed, in the same magnetic order, the pressure changes by +1.33 and −1.23 GPa, which is a bulk modulus of 63.9 GPa. Each 1% of volume changes a by 0.28% and c by 0.44%.", "The integral of the spin density's size, which is 0.63 μB per atom, changes by −1.24% when squeezed and by +1.13% when stretched, so d ln m/d ln V is 0.59. The net moment changes by −0.064 and +0.058 μB per formula unit."]}, "run_times": {"this_property": ["r²SCAN+rVV10 relaxation in a fixed cell, 5 runs (9 atoms, 432 k-points, spin-polarised): from 23 s (1 step) to 37 s (3 steps) on 16 vCPUs (AMD EPYC), summing to 2.6 min."]}}